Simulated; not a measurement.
{"material": "amorphous Al₅₂B₄₈ oxynitride with 24% N", "nominal_atomic_percent": {"Al": 22.23, "B": 20.52, "N": 13.74, "O": 43.51}, "how_its_cells_were_made": "The learned potential PET-MAD-S 1.6 cooled 6 melts of about 101 atoms (starting temperature 3300 to 3800 K) at 91 to 110 K/ps, with its pressure corrected to DFT's, to 45% of their starting temperature, and then to 300 K in a few ps. VASP, in r²SCAN+rVV10 without spin, then relaxed each glass's atoms and volume at 0 K. Springs kept the hot anions from pairing. So fast a quench leaves more disorder than a real glass has, and the composition may really crystallise or unmix.", "cell": "Number 3 of 6. One cell's values scatter about the glass's.", "atoms_in_the_cell": {"Al": 22, "B": 20, "N": 14, "O": 42}, "structure": {"method": "A learned potential's quench, last relaxed in r²SCAN+rVV10 by our DFT code.", "cubic_cell_side_angstrom": 10.146, "positions_angstrom": {"Al": [[9.15, 1.11, 6.16], [6.75, 8.21, 1.73], [4.87, 7.74, 6.13], [9.23, 7.68, 3.4], [1.82, 9.43, 2.55], [1.21, 9.2, 5.01], [2.06, 8.27, 9.78], [2.69, 6.25, 5.79], [4.49, 9.35, 0.77], [1.79, 1.77, 6.28], [3.96, 0.06, 5.35], [2.61, 3.05, 9.19], [9.39, 6.87, 9.29], [4.69, 6.84, 3.07], [4.64, 2.92, 6.82], [4.09, 5.52, 8.55], [8.0, 7.22, 6.69], [0.79, 1.93, 1.1], [9.19, 2.62, 3.67], [7.21, 9.98, 4.66], [8.0, 4.94, 1.46], [9.47, 9.37, 0.87]], "B": [[6.25, 5.62, 0.24], [2.04, 5.73, 0.23], [6.79, 1.0, 7.34], [2.23, 8.63, 7.13], [2.5, 5.42, 2.41], [4.38, 9.04, 8.08], [7.25, 0.06, 9.67], [0.78, 4.05, 5.33], [3.47, 1.77, 1.73], [6.63, 3.34, 2.99], [8.56, 4.56, 5.65], [0.11, 5.84, 1.62], [7.0, 7.4, 4.64], [6.67, 8.23, 8.91], [0.3, 4.15, 10.08], [5.73, 0.95, 2.5], [6.03, 4.3, 4.94], [1.94, 3.12, 3.43], [0.17, 5.76, 6.85], [0.04, 2.34, 8.49]], "N": [[4.59, 0.87, 1.63], [1.26, 5.15, 6.07], [9.57, 3.69, 5.1], [10.03, 2.75, 9.88], [1.67, 4.44, 9.93], [7.87, 7.6, 8.48], [1.51, 6.1, 1.57], [8.19, 8.18, 4.87], [6.45, 9.04, 0.01], [3.98, 3.72, 8.29], [9.55, 5.25, 0.44], [8.96, 5.72, 6.36], [0.65, 0.45, 5.9], [3.6, 9.07, 6.85]], "O": [[6.09, 4.49, 3.53], [2.7, 9.79, 4.1], [9.23, 2.12, 7.59], [6.6, 4.34, 0.53], [5.43, 6.14, 9.47], [0.36, 6.34, 8.06], [6.42, 6.9, 5.82], [3.01, 2.3, 2.92], [5.64, 8.47, 7.87], [6.57, 10.05, 2.85], [1.54, 8.85, 8.22], [4.95, 8.1, 1.89], [8.5, 8.52, 2.05], [3.54, 1.59, 6.13], [6.04, 1.88, 6.69], [8.49, 0.31, 10.12], [0.59, 2.68, 2.72], [0.22, 8.07, 0.08], [5.99, 2.18, 3.11], [3.89, 7.01, 4.65], [5.51, 9.41, 5.15], [4.85, 4.11, 5.54], [6.68, 0.82, 8.68], [3.91, 6.44, 7.06], [2.8, 6.58, 9.61], [1.43, 2.28, 8.0], [3.83, 9.22, 9.27], [8.47, 1.18, 4.42], [7.23, 4.19, 5.56], [6.46, 7.15, 3.44], [0.57, 0.25, 1.64], [2.58, 1.97, 0.6], [9.37, 6.03, 2.69], [0.67, 8.44, 3.51], [2.06, 4.53, 3.32], [2.67, 8.92, 1.16], [7.65, 0.19, 6.55], [1.7, 2.99, 4.92], [1.7, 7.86, 6.05], [3.81, 5.64, 2.2], [7.99, 3.43, 2.58], [7.06, 6.48, 1.07]]}}, "density": {"method": "The volume that VASP's r²SCAN+rVV10 gave after the learned potential's quench.", "known_error": "It was 4% from the measured density (root mean square) in 45 oxide glasses and dense films.", "g_per_cm3": 2.67}, "thermal_conductivity": {"method": "Calculated by the harmonic theory of Allen and Feldman, in r²SCAN+rVV10 without spin, by our plane-wave PAW DFT code. That relaxed the cell's atoms again at its volume, to 0.003 eV/Å, and found its force constants by perturbation theory, at 500 eV and Γ. They were interpolated to 4×4×4 wavevectors, with the long-ranged forces of the Born charges. A mode's diffusivity sums its couplings to the others by the heat flux, and we gave that sum's delta function a Gaussian's standard deviation of 1.9 meV, which is four spacings of the lower half of the modes. The modes have Bose–Einstein statistics, and the structure is frozen at every temperature. Anharmonicity, the long free paths of sound waves, any electrons' heat and a film's interfaces are left out.", "known_error": "It usually reads low, and it failed its check on films. For about 55 bulk oxide glasses at room temperature, it gave a median 0.8 of the measured value, and 0.65 to 1.1 for eight in ten. About a quarter of those were measured as diffusivities, which we multiplied by our own heat capacities. For 19 oxide and nitride films the median was 0.8 too, but that range was 0.5 to 1.6, and it predicted the changes between one laboratory's films no better than assuming none. In–Zn and In–Ga–Zn oxides read 0.45 to 0.75, and no oxide of Hf or Zr could be checked. Other temperatures are nearly unchecked, and the cold values can be much lower still, as Si₃N₄'s was at 100 K.", "at_300_k_w_per_m_k": 1.05, "along_x_y_and_z_at_300_k_w_per_m_k": [1.15, 0.867, 1.13], "by_temperature_w_per_m_k": {"100 K": 0.437, "150 K": 0.661, "200 K": 0.829, "250 K": 0.953, "300 K": 1.05, "400 K": 1.17, "500 K": 1.25, "600 K": 1.3}}, "dielectric_response": {"method": "Perturbation theory in r²SCAN+rVV10 by our DFT code, on a shifted 2×2×2 mesh, with the ions' part from the harmonic modes at Γ. One soft mode can dominate that part in a cell.", "known_error": "These weren't themselves checked against measurements. In 356 oxide cells both constants were a median 2% above those of a method in VASP, whose static constant erred by about 25% against measured oxides. That one was 1.6 to 1.8 times too high for five of nine films with much La or Zr, and only 0.4 to 0.6 of the four highest measured constants, those of Nb₂O₅, SrTa₂O₆, LaLuO₃ and a bismuth borate.", "electronic_dielectric_constant": 2.91, "static_dielectric_constant": 6.41, "mean_born_charges_e": {"Al": 2.77, "B": 2.12, "N": -2.01, "O": -1.79}}, "run_times": ["r²SCAN+rVV10 relaxation, perturbation theory with a field and Allen–Feldman sums in our DFT code (98 atoms): 283 s on 16 vCPUs (AMD EPYC)."]}